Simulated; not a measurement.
{"series": "Knocking atoms off bare bixbyite Y₂O₃(111), along the normal", "what_changes": "the kicked atoms", "about": "These values are gathered from the members' own records, and the series may have further members that aren't given here. A pair of members is compared in the methods that have both. The methods disagree on it if two put it in opposite orders, each by more than any stated margin, and it's otherwise too close to tell if one is within that margin. Signs are counted likewise. A percentage is null where the mean size is within the margin. Agreement between methods doesn't show that they're right.", "quantities": [{"quantity": "the least kick that takes it off, in eV", "methods_and_checks": ["Molecular dynamics in r²SCAN in VASP, on few k-points, with each threshold found to within 3%. Where surfaces are compared, each has one site, chosen for its few bonds to the host, and beside a foreign atom if any is. It needn't be the easiest site. A group's atoms all get the same velocity, and the threshold for a recoil of just one of them could be quite different. A sample was searched again in other functionals. Three thresholds in r²SCAN were checked against electron-beam damage. A threshold's largest part is the energy to free an atom, which was checked by 24 elements' cohesive energies, without zero-point or spin–orbit terms. In r²SCAN those are a mean of 0.36 eV (6%) off, and the differences between elements 0.51 eV (25%), of which 94% have the right sign. The three thresholds meet the marks that were set beforehand, and those differences miss theirs, of 20%. Neither check has a surface of this sort, so it's unchecked."], "members": [{"member": "O from atom 117, with 3 bonds to Y", "r²SCAN": 9.89}, {"member": "O from atom 89, with 4 bonds to Y", "r²SCAN": 10.7}, {"member": "Y from atom 103, with 5 bonds to O", "note": "The search was stopped unfinished, for want of computing time. A kick of 24.09 eV took the Y off, as YO₂. One of 21.64 eV didn't."}]}, {"quantity": "the frozen removal energy, in eV", "methods_and_checks": ["In VASP, on few k-points. The energy to take the kicked atoms far away with every atom frozen, theirs and the slab's, as single points on the r²SCAN structure. The slab and the free atoms are each neutral, and each the lowest that a few starting spins led to. The other methods start from r²SCAN's electronic states, and only rVV10 has long-range dispersion. Nothing relaxes, so it's more than a desorption energy. It can't be measured."], "members": [{"member": "O from atom 117, with 3 bonds to Y", "r²SCAN": 9.56, "r²SCAN+rVV10": 9.62, "PBEsol": 9.88, "RPBE": 9.03, "HSE06": 9.27}, {"member": "O from atom 89, with 4 bonds to Y", "r²SCAN": 9.51, "r²SCAN+rVV10": 9.58, "PBEsol": 9.77, "RPBE": 8.87, "HSE06": 9.12}, {"member": "Y from atom 103, with 5 bonds to O", "r²SCAN": 18.94, "r²SCAN+rVV10": 19.21, "PBEsol": 19.15, "RPBE": 17.2, "HSE06": 18.86}], "agreement": {"margin": 0.1, "all methods": {"on_each_member's_sign": {"agree": 3, "disagree": 0}, "on_each_pair's_order": {"agree": 2, "disagree": 0, "too_close_to_tell": 1}}, "r²SCAN+rVV10 against r²SCAN": {"on_each_member's_sign": {"agree": 3, "disagree": 0}, "on_each_pair's_order": {"agree": 2, "disagree": 0, "too_close_to_tell": 1}, "mean_difference": 0.133, "mean_absolute_difference_as_percent_of_the_mean_size": 1.1, "mean_absolute_difference_in_changes_between_members_as_percent_of_their_mean_size": 2.2}, "PBEsol against r²SCAN": {"on_each_member's_sign": {"agree": 3, "disagree": 0}, "on_each_pair's_order": {"agree": 2, "disagree": 0, "too_close_to_tell": 1}, "mean_difference": 0.263, "mean_absolute_difference_as_percent_of_the_mean_size": 2.1, "mean_absolute_difference_in_changes_between_members_as_percent_of_their_mean_size": 1.2}, "RPBE against r²SCAN": {"on_each_member's_sign": {"agree": 3, "disagree": 0}, "on_each_pair's_order": {"agree": 2, "disagree": 0, "too_close_to_tell": 1}, "mean_difference": -0.97, "mean_absolute_difference_as_percent_of_the_mean_size": 7.7, "mean_absolute_difference_in_changes_between_members_as_percent_of_their_mean_size": 12.8}, "HSE06 against r²SCAN": {"on_each_member's_sign": {"agree": 3, "disagree": 0}, "on_each_pair's_order": {"agree": 2, "disagree": 0, "too_close_to_tell": 1}, "mean_difference": -0.253, "mean_absolute_difference_as_percent_of_the_mean_size": 2.0, "mean_absolute_difference_in_changes_between_members_as_percent_of_their_mean_size": 3.3}}}]}